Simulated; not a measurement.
{"formula": "CoMn3O8", "space_group": "R-3m", "property": "orbital make-up of the electronic states", "method": {"name": "r²SCAN+U (U = 2.3 eV on Co and 1.7 eV on Mn), with Löwdin's projections of the states", "program": "our DFT code", "known_error": "In our tests on eleven compounds of Cr to Ni, VASP's U, which acts on other orbitals than our DFT code's, gave the d states 1 to 9 points more of the valence edge, in one made the lowest empty state another band's, and moved the d states' centre up by up to 0.4 eV and the anion's p down by up to 0.6 in the five where those were compared, while another choice of orbitals often changes a share by 10 to 60% of itself."}, "notes": ["Our DFT code projects the states on free atoms' orbitals, made orthogonal by Löwdin's method, and our own script averages over energy, so counts and shares are approximate.", "A shell's centre is the mean energy of the middle 80% of its filled states, over all its element's atoms, and its marks are the means around their 10% and 90% points. Its count includes its share of the bonds, so a formally empty shell has one too.", "What a shell has below the lowest energy that is counted, as in the 2s bands of N, O and F, is left out, so its count can be short.", "Energies are from the valence-band top, and states are counted down to −12 eV. A shell may have gaps between its marks, so its centre is a mean and needn't be a level. Weight in a distant band can pull a mark far out, and the centre too.", "The U lowers the filled states of the shell that it acts on and raises the empty ones, so these figures depend on its size.", "The shares of the highest filled and the lowest empty state are means over any states that are degenerate with them. Those within 0.3 eV can differ, since a flatter band nearby can outweigh that state.", "The rest of the states lies in shells that aren't named, such as most elements' outer s, or in no orbital, as between the atoms. Most metals' empty p shells aren't projected on, so their neighbours' counts and shares take in part of that weight.", "The remaining notes are on the crystal's structure and ground state.", "In our tests on oxides, the gap in r²SCAN with a U missed measured ones by 0.5 eV on average, and was about as often too wide as too narrow.", "r²SCAN+U can choose the wrong magnetic order, or give one to a crystal that really has none."], "caution": "The crystal's structure or ground state is in some doubt; see the notes after the results.", "structure": {"cell": {"a": 5.716, "c": 13.692}, "sites": [["Co", "3a", 0, 0, 0], ["Mn", "9d", 0.5, 0, 0.5], ["O", "6c", 0, 0, 0.2367], ["O", "18h", 0.1468, 0.8532, 0.0869]], "relaxed_in": "r²SCAN+U (U = 2.3 eV on Co and 1.7 eV on Mn)", "starting_structure": "a calculated one from the Alexandria database"}, "values": {"filled_shells": {"Co 3d": {"electrons_per_atom": 6.9, "centre_eV": -3.25, "lower_mark_eV": -5.6, "upper_mark_eV": -0.6}, "Mn 3d": {"electrons_per_atom": 4.8, "centre_eV": -3.64, "lower_mark_eV": -5.7, "upper_mark_eV": -1.1}, "O 2p": {"electrons_per_atom": 4.8, "centre_eV": -2.67, "lower_mark_eV": -5.2, "upper_mark_eV": -0.5}}, "shares_within_0.3_eV_of_the_valence_band_top_percent": {"O 2p": 85, "Mn 3d": 9, "Co 3d": 4, "the rest": 2}, "shares_within_0.3_eV_of_the_conduction_band_bottom_percent": {"Co 3d": 78, "O 2p": 17, "Mn 3d": 4, "the rest": 1}, "shares_of_the_highest_filled_state_percent": {"O 2p": 82, "Mn 3d": 11, "Co 3d": 6, "the rest": 2}, "shares_of_the_lowest_empty_state_percent": {"Co 3d": 82, "O 2p": 8, "Mn 3d": 8, "the rest": 1}, "other_spins_edge_below_the_valence_band_top_eV": 0.11, "other_spins_edge_above_the_conduction_band_bottom_eV": 0.26, "top_and_bottom_have_opposite_spins": true}, "ground_state": {"method": "r²SCAN+U", "program": "our DFT code", "energy_above_hull_meV_per_atom": 117, "magnetic_order": "ferromagnetic"}, "notes_on_the_results": {"notes": ["The remaining notes are on the crystal's structure and ground state.", "Another structure of this formula, one from the Materials Project in space group R-3m too but with its atoms arranged differently, lies 25 meV per atom below the crystal.", "The electrons with a U may settle in several states, and this is the lowest that a search found in this cell."]}, "run_times": {"this_property": ["Our DFT code, r²SCAN+U single point with density of states (12 atoms, 6×6×6 k-mesh, 12×12×12 k-mesh for the density of states, spin-polarised): 25 s on 16 vCPUs (AMD EPYC)."]}}